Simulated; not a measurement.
{"formula": "NaSr2InI6", "space_group": "R3", "property": "electric field gradients and quadrupole couplings", "method": {"name": "r²SCAN+rVV10", "program": "dft", "known_error": "In our tests on 74 crystals, 83 quadrupole couplings of various elements lay typically 10% from the measured ones, and within 25% four times in five, though small ones can be far off."}, "notes": ["The gradients are for atoms at rest. Vzz is the tensor's principal value of largest size. A coupling is the size of eQVzz/h, for the isotope's tabulated quadrupole moment Q (Stone, IAEA, INDC(NDS)-0833, 2021). A site's number counts its element's sites in the structure's order.", "Spin–orbit coupling is left out, which can move the gradients at and beside In and I. In our tests it moved some heavy elements' by next to nothing, and Bi's in Bi₂Se₃ by over half.", "The remaining notes are on the crystal's structure and ground state.", "The gap of a halide in r²SCAN+rVV10 is typically 25 to 35% too narrow, by our tests."], "values": {"sites": {"Na": {"Vzz_1e21_V_per_m2": 0.052, "asymmetry": 0.0, "isotope": "23Na", "quadrupole_coupling_size_MHz": 0.13, "highest_NQR_line_MHz": 0.065}, "Sr1": {"Vzz_1e21_V_per_m2": 0.141, "asymmetry": 0.0, "isotope": "87Sr", "quadrupole_coupling_size_MHz": 1.04, "highest_NQR_line_MHz": 0.173}, "Sr2": {"Vzz_1e21_V_per_m2": 0.53, "asymmetry": 0.0, "isotope": "87Sr", "quadrupole_coupling_size_MHz": 3.89, "highest_NQR_line_MHz": 0.649}, "In": {"Vzz_1e21_V_per_m2": 1.07, "asymmetry": 0.0, "isotope": "115In", "quadrupole_coupling_size_MHz": 19.9, "highest_NQR_line_MHz": 3.32}, "I1": {"Vzz_1e21_V_per_m2": -9.67, "asymmetry": 0.43, "Vzz_axis": "at 78° to its shortest bond (to Na)", "isotope": "127I", "quadrupole_coupling_size_MHz": 161, "highest_NQR_line_MHz": 46.6}, "I2": {"Vzz_1e21_V_per_m2": -10.7, "asymmetry": 0.61, "Vzz_axis": "at 78° to its shortest bond (to Sr)", "isotope": "127I", "quadrupole_coupling_size_MHz": 177, "highest_NQR_line_MHz": 50.0}}}, "structure": {"cell": {"a": 8.264, "c": 22.234}, "sites": [["Na", "3a", 0, 0, 0], ["Sr", "3a", 0, 0, 0.1915], ["Sr", "3a", 0, 0, 0.6845], ["In", "3a", 0, 0, 0.4928], ["I", "9b", 0.0088, 0.3473, 0.2635], ["I", "9b", 0.0442, 0.6899, 0.7611]], "relaxed_in": "r²SCAN+rVV10", "starting_structure": "a calculated one from the Alexandria database"}, "ground_state": {"method": "r²SCAN+rVV10", "program": "dft", "energy_above_hull_meV_per_atom": 49, "magnetic_order": "none"}, "notes_on_the_results": {"notes": ["By Löwdin's projections, I1's p orbital along the axis of Vzz holds 1.85 electrons, and the two across it 1.79 each on average; I2's p orbital along the axis of Vzz holds 1.86 electrons, and the two across it 1.77 each on average. These counts move charge from anions to cations, so they compare only between sites with like neighbours, and to about 0.03 electron. In our tests an imbalance of under 0.2 electron followed the gradient poorly."]}, "run_times": {"this_property": ["r²SCAN+rVV10 single point with electric field gradients (10 atoms, 98 k-points): 43 s on 4 vCPUs (Intel Xeon).", "r²SCAN+rVV10 single point (10 atoms, 98 k-points): 64 s on 4 vCPUs (Intel Xeon).", "Together these used 7.1 vCPU-minutes."]}}